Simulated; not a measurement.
{"formula": "PbSiSe3", "space_group": "C2/m", "property": "band gap", "method": {"name": "HSE06, without phonons or spin–orbit coupling, but for the values that name the coupling", "program": "dft", "known_error": "In our tests on 56 compounds of Tl, Pb or Bi, HSE06 without spin–orbit coupling missed the measured gap by 0.5 eV on average, and was usually too wide."}, "notes": ["HSE06's band edges were sought on its k-mesh, at points where the ground state's bands lie at or near their edges, and where its own levels pointed to a narrower gap. So a place that symmetry doesn't fix is usually taken from those bands, and is only rough.", "The change that spin–orbit coupling makes to the gap is from HSE06 made self-consistent with it.", "In our tests on 16 gaps under 4 eV, HSE06 with the coupling was 0.2 eV narrower than measured on average, and it can be 1 eV narrower in an ionic crystal.", "Coordinates of k are in the reciprocal axes of the conventional cell."], "values": {"band_gap_eV": 2.2, "gap_type": "indirect", "valence_top_at": "near k = (0.11, 0.41, 0.39)", "conduction_bottom_at": "zone-boundary point k = (1, 0, 0)", "least_direct_gap_eV": 2.37, "least_direct_gap_at": "zone-boundary point k = (1, 0, 0)", "band_gap_with_spin_orbit_eV": 1.98, "least_direct_gap_with_spin_orbit_eV": 2.17}, "structure": {"cell": {"a": 11.252, "b": 9.204, "c": 5.339, "beta": 93.25}, "sites": [["Pb", "4i", 0.189, 0, 0.8747], ["Si", "4g", 0, 0.3308, 0], ["Se", "4i", 0.3965, 0, 0.2334], ["Se", "8j", 0.1256, 0.2076, 0.2546]], "relaxed_in": "r²SCAN+rVV10", "starting_structure": "a calculated one from the Alexandria database"}, "ground_state": {"method": "r²SCAN+rVV10", "program": "dft", "energy_above_hull_meV_per_atom": 28, "band_gap_eV": 1.8, "band_gap_with_spin_orbit_eV": 1.59, "magnetic_order": "none"}, "run_times": {"this_property": ["HSE06 single point with band energies, 2 runs (10 atoms): 20 s (16 k-points, bands at 2 k-points) and 28 s (45 k-points, bands at 8 k-points) on 16 vCPUs (Intel Xeon).", "HSE06+SOC single point with band energies (10 atoms, 16 k-points, bands at 2 k-points): 62 s on 16 vCPUs (AMD EPYC).", "Together these used 29 vCPU-minutes."]}}